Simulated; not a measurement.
{"formula": "ThRu4As12", "space_group": "Im-3", "property": "electric field gradients and quadrupole couplings", "method": {"name": "r²SCAN", "program": "dft", "known_error": "In our tests on 74 crystals, 83 quadrupole couplings of various elements lay typically 10% from the measured ones, and within 25% four times in five, though small ones can be far off."}, "notes": ["The gradients are for atoms at rest. Vzz is the tensor's principal value of largest size. A coupling is the size of eQVzz/h, for the isotope's tabulated quadrupole moment Q (Stone, IAEA, INDC(NDS)-0833, 2021).", "Spin–orbit coupling is left out, which can move the gradients at and beside Th. In our tests it moved some heavy elements' by next to nothing, and Bi's in Bi₂Se₃ by over half."], "caution": "The crystal's structure or ground state is in some doubt; see the notes after the results.", "structure": {"cell": {"a": 8.532}, "sites": [["Th", "2a", 0, 0, 0], ["Ru", "8c", 0.25, 0.25, 0.25], ["As", "24g", 0, 0.1494, 0.3474]], "relaxed_in": "r²SCAN", "starting_structure": "a calculated one from the Alexandria database"}, "values": {"sites": {"Th": {"Vzz_1e21_V_per_m2": 0.0}, "Ru": {"Vzz_1e21_V_per_m2": 4.35, "asymmetry": 0.0, "isotope": "101Ru", "quadrupole_coupling_size_MHz": 48.4, "highest_NQR_line_MHz": 14.5}, "As": {"Vzz_1e21_V_per_m2": -15.6, "asymmetry": 0.31, "Vzz_axis": "along ⟨100⟩", "isotope": "75As", "quadrupole_coupling_size_MHz": 117, "highest_NQR_line_MHz": 59.5}}}, "ground_state": {"method": "r²SCAN", "program": "dft", "energy_above_hull_meV_per_atom": 0, "magnetic_order": "none"}, "notes_on_the_results": {"notes": ["By Löwdin's projections, As's p orbital along the axis of Vzz holds 1.25 electrons, and the two across it 1.05 each on average. These counts move charge from anions to cations, so they compare only between sites with like neighbours, and to about 0.03 electron. In our tests an imbalance of under 0.2 electron followed the gradient poorly.", "The remaining notes are on the crystal's structure and ground state.", "In r²SCAN, a gap as narrow as this crystal's is often half the real one, or less."]}, "run_times": {"this_property": ["r²SCAN single point with electric field gradients (17 atoms, 5×5×5 k-mesh): 17 s on 4 vCPUs (Intel Xeon).", "r²SCAN single point (17 atoms, 5×5×5 k-mesh): 14 s on 4 vCPUs (Intel Xeon).", "Together these used 2.1 vCPU-minutes."]}}